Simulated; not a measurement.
{"formula": "C9H7BN10", "space_group": "P-1", "property": "relaxed structure and formation energy", "method": {"name": "r²SCAN+rVV10", "program": "dft", "known_error": "On molecular and organic crystals with hydrogen in our tests, none with a Hubbard U, it put 14 formation energies 0.1 eV per atom below their measured enthalpies, and made volumes 5% too small, on average. Its competing phases and elements may have used any of our builds. Put on one zero, their energies agreed within 0.13 meV per atom in nine of ten, but about one magnetic run in fifty ended in another state."}, "notes": ["The hull is built from a list of measured and predicted phases of these elements, in the same method. Most of those were relaxed by a learned potential and then loosely by DFT, which in a few left the potential's cell as it was.", "The formation energy leaves out zero-point energy, which matters with so much hydrogen.", "The cohesive energy is relative to free atoms, and not to free molecules.", "An organic compound can lie far above the hull and still keep, since its bonds change only over high barriers.", "The groups are judged by their atoms' distances, and leave out bonds to metals.", "A label such as C1 counts that element's sites, in the structure's order.", "The formation energy is relative to graphite, H₂ molecules, α-rhombohedral B and N₂ molecules.", "Our list of phases has no other structure of this formula, so none was compared.", "In a crystal of molecules, the gap in r²SCAN+rVV10 was typically 35 to 45% narrower than by G₀W₀ in our tests."], "values": {"formation_energy_eV_per_atom": 0.126, "energy_above_hull_meV_per_atom": 383, "cohesive_energy_eV_per_atom": 5.06, "band_gap_eV": 2.73, "gap_is_direct": false, "least_direct_gap_eV": 2.77, "density_g_per_cm3": 1.56, "volume_Å3_per_atom": 10.51, "magnetic_order": "none", "covalent_groups_of_non_metals_per_formula_unit": {"C9H7BN10": 1}, "dimensions_of_bonding": 0, "is_polar": false, "nearest_neighbours_Å": {"C–H": 1.08, "N–N": 1.14, "C–N": 1.33, "C–C": 1.37, "B–N": 1.53}, "neighbours": {"C1, C2, C3, C4, C7 and C8": "1 H at 1.08 Å and 2 C at 1.37 to 1.41 Å (C–C–C 119 to 122°)", "C5": "3 C (2 at 1.41 and 1 at 1.42 Å)", "C6": "1 N at 1.38 Å and 2 C at 1.41 and 1.42 Å", "C9": "1 H at 1.08 Å, 1 N at 1.33 Å and 1 C at 1.39 Å (N–C–C 123°)", "H1, H2, H3, H4, H5, H6 and H7": "1 C at 1.08 Å", "B": "4 N (2 at 1.53, 1 at 1.54 and 1 at 1.61 Å)", "N1, N6 and N10": "1 N at 1.21 Å and 1 B at 1.53 to 1.54 Å (N–N–B 119 to 122°)", "N2, N5 and N9": "2 N at 1.14 to 1.21 Å (174 to 175° apart)", "N3, N4 and N8": "1 N at 1.14 Å", "N7": "2 C at 1.33 and 1.38 Å (120° apart) and 1 B at 1.61 Å"}, "lowest_mixture_of_other_formulas": [{"formula": "C3H6N6", "space_group": "P2_1/c", "share_of_atoms": 0.648, "formation_energy_eV_per_atom": -0.23}, {"formula": "C", "share_of_atoms": 0.204}, {"formula": "N2", "space_group": "P4_2/mnm", "share_of_atoms": 0.074, "formation_energy_eV_per_atom": -0.047, "structure_is_from": "the Materials Project"}, {"formula": "BN", "space_group": "P6_3/mmc", "share_of_atoms": 0.074, "formation_energy_eV_per_atom": -1.409, "structure_is_from": "the Materials Project"}], "energy_above_that_mixture_meV_per_atom": 383}, "structure": {"cell": {"a": 7.05, "b": 8.084, "c": 11.448, "alpha": 104.58, "beta": 96.15, "gamma": 112.56}, "sites": [["C", "2i", 0.2218, 0.4037, 0.1055], ["C", "2i", 0.2286, 0.2269, 0.0677], ["C", "2i", 0.2326, 0.5018, 0.0228], ["C", "2i", 0.2432, 0.1487, 0.9494], ["C", "2i", 0.2467, 0.4264, 0.9003], ["C", "2i", 0.2507, 0.246, 0.8626], ["C", "2i", 0.2549, 0.5254, 0.8148], ["C", "2i", 0.2694, 0.4484, 0.6968], ["C", "2i", 0.2715, 0.2713, 0.664], ["H", "2i", 0.2098, 0.4624, 0.1991], ["H", "2i", 0.223, 0.1496, 0.1329], ["H", "2i", 0.2274, 0.6381, 0.0488], ["H", "2i", 0.2479, 0.0127, 0.9234], ["H", "2i", 0.2507, 0.6622, 0.8427], ["H", "2i", 0.2805, 0.5208, 0.6284], ["H", "2i", 0.2825, 0.2061, 0.5719], ["B", "2i", 0.2535, 0.9643, 0.6919], ["N", "2i", 0.0606, 0.8153, 0.7137], ["N", "2i", 0.1169, 0.2248, 0.3396], ["N", "2i", 0.2095, 0.8654, 0.2435], ["N", "2i", 0.2463, 0.6478, 0.4277], ["N", "2i", 0.2508, 0.7819, 0.4927], ["N", "2i", 0.2547, 0.9296, 0.5542], ["N", "2i", 0.2602, 0.1713, 0.7418], ["N", "2i", 0.2899, 0.2739, 0.3835], ["N", "2i", 0.3806, 0.9485, 0.2417], ["N", "2i", 0.4432, 0.9573, 0.7664]], "relaxed_in": "r²SCAN+rVV10", "before_relaxation": {"source": "a measured one from the Crystallography Open Database", "space_group": "P-1", "cell": {"a": 7.203, "b": 8.209, "c": 11.642, "alpha": 104.73, "beta": 96.01, "gamma": 112.42}, "sites": [["C", "2i", 0.2226, 0.4023, 0.0979], ["C", "2i", 0.2291, 0.2285, 0.0621], ["C", "2i", 0.2323, 0.4966, 0.0161], ["C", "2i", 0.2432, 0.1498, 0.9471], ["C", "2i", 0.2458, 0.421, 0.896], ["C", "2i", 0.2492, 0.2432, 0.8599], ["C", "2i", 0.2548, 0.5159, 0.8099], ["C", "2i", 0.2698, 0.4393, 0.696], ["C", "2i", 0.2708, 0.2643, 0.664], ["H", "2i", 0.2118, 0.4527, 0.1767], ["H", "2i", 0.2237, 0.165, 0.1184], ["H", "2i", 0.23, 0.6127, 0.04], ["H", "2i", 0.2489, 0.0349, 0.926], ["H", "2i", 0.2503, 0.6312, 0.8315], ["H", "2i", 0.2794, 0.5028, 0.6396], ["H", "2i", 0.2801, 0.2128, 0.5851], ["B", "2i", 0.2548, 0.9615, 0.6931], ["N", "2i", 0.0682, 0.8168, 0.7174], ["N", "2i", 0.1046, 0.2208, 0.3372], ["N", "2i", 0.2204, 0.8652, 0.2424], ["N", "2i", 0.2518, 0.6522, 0.4346], ["N", "2i", 0.2537, 0.7825, 0.4981], ["N", "2i", 0.2547, 0.9276, 0.5583], ["N", "2i", 0.2592, 0.1665, 0.741], ["N", "2i", 0.2718, 0.2666, 0.3819], ["N", "2i", 0.3869, 0.9484, 0.2405], ["N", "2i", 0.4392, 0.9566, 0.7675]]}}, "measured": ["Measured at 193 K: a = 7.203 Å, b = 8.209 Å, c = 11.642 Å, α = 104.73°, β = 96.01° and γ = 112.42° (Inorganic Chemistry, 2001; COD 4319422). The relaxed volume is 5.3% smaller. In the measured cell, the relaxed fractional coordinates put every atom but H within 0.12 Å of its measured place, and every H within 0.26 Å. A measured place of H is often rough, above all where it was found with X-rays, which hardly see H and put it too near the atom that it is bonded to."], "notes_on_the_results": {"notes": ["DFT reaches this structure both by itself and after a learned potential has taken the relaxation's first steps. No distortion of lower symmetry was looked for, except any that an order of spins or orbitals brings, so the crystal may be unstable against one.", "Its volume ends 5% smaller than in the measured structure from which it began. The calculation leaves out thermal and zero-point expansion.", "The strongest bonds, judged by their lengths, form separate C₉H₇BN₁₀ groups, and the shortest contact between those is H–N at 2.36 Å. Between atoms other than H it is C–N at 3.03 Å.", "No moments survive from a start with parallel spins.", "The band gap is indirect, from a point near k = (0.36, −0.04, 0.01) to the zone-boundary point k = (0, 0.5, −0.5). The least direct gap lies at a point near k = (0.3, 0.08, −0.21). Here k is in the reciprocal axes of the conventional cell."]}, "run_times": {"relaxation_and_ground_state": ["The learned potential PET-MAD, first guess at the structure, which DFT may not use (54 atoms): 33 s on 4 vCPUs (AMD EPYC).", "r²SCAN+rVV10 single point, 2 runs (54 atoms, 18 k-points, spin-polarised): 14 to 16 s each on 16 vCPUs (AMD EPYC).", "r²SCAN+rVV10 relaxation, 5 runs (54 atoms): from 11 s (12 k-points, 9 steps) to 28 s (18 k-points, 13 steps) on 16 vCPUs, summing to 89 s.", "r²SCAN+rVV10 single point with band energies, 3 runs (54 atoms, 18 k-points): from 6 s (bands at 15 k-points) to 28 s (bands at 94 k-points) on 16 vCPUs (AMD EPYC), summing to 52 s.", "Together these used 48 vCPU-minutes."]}}